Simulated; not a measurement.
{"formula": "Hf4In5Ga2", "space_group": "P2/m", "property": "electric field gradients and quadrupole couplings", "method": {"name": "r²SCAN", "program": "dft", "known_error": "In our tests on 74 crystals, 83 quadrupole couplings of various elements lay typically 10% from the measured ones, and within 25% four times in five, though small ones can be far off."}, "notes": ["The gradients are for atoms at rest. Vzz is the tensor's principal value of largest size. A coupling is the size of eQVzz/h, for the isotope's tabulated quadrupole moment Q (Stone, IAEA, INDC(NDS)-0833, 2021). A site's number counts its element's sites in the structure's order.", "Spin–orbit coupling is left out, which can move the gradients at and beside Hf and In. In our tests it moved some heavy elements' by next to nothing, and Bi's in Bi₂Se₃ by over half."], "caution": "Some of these results are doubtful; see the notes after them.", "structure": {"cell": {"a": 7.626, "b": 3.132, "c": 9.536, "beta": 94.46}, "sites": [["Hf", "2m", 0.2475, 0, 0.5585], ["Hf", "2m", 0.3201, 0, 0.1293], ["In", "1b", 0, 0.5, 0], ["In", "2n", 0.0538, 0.5, 0.3144], ["In", "2n", 0.326, 0.5, 0.8474], ["Ga", "2n", 0.4367, 0.5, 0.3679]], "relaxed_in": "r²SCAN", "starting_structure": "a calculated one from the Alexandria database"}, "values": {"sites": {"Hf1": {"Vzz_1e21_V_per_m2": -25.4, "asymmetry": 0.16, "isotope": "177Hf", "quadrupole_coupling_size_MHz": 2071, "highest_NQR_line_MHz": 443}, "Hf2": {"Vzz_1e21_V_per_m2": -25.0, "asymmetry": 0.34, "isotope": "177Hf", "quadrupole_coupling_size_MHz": 2036, "highest_NQR_line_MHz": 431}, "In1": {"Vzz_1e21_V_per_m2": 13.8, "asymmetry": 0.94, "isotope": "115In", "quadrupole_coupling_size_MHz": 257, "highest_NQR_line_MHz": 39.6}, "In2": {"Vzz_1e21_V_per_m2": -6.67, "asymmetry": 0.15, "isotope": "115In", "quadrupole_coupling_size_MHz": 125, "highest_NQR_line_MHz": 20.7}, "In3": {"Vzz_1e21_V_per_m2": -6.57, "asymmetry": 0.13, "isotope": "115In", "quadrupole_coupling_size_MHz": 123, "highest_NQR_line_MHz": 20.4}, "Ga": {"Vzz_1e21_V_per_m2": 2.75, "asymmetry": 0.62, "Vzz_axis": "along b", "isotope": "69Ga", "quadrupole_coupling_size_MHz": 11.4, "highest_NQR_line_MHz": 6.05}}}, "ground_state": {"method": "r²SCAN", "program": "dft", "energy_above_hull_meV_per_atom": 90, "magnetic_order": "none"}, "notes_on_the_results": {"notes": ["By Löwdin's projections, Ga's p orbital along the axis of Vzz holds 0.75 electrons, and the two across it 0.79 each on average. These counts move charge from anions to cations, so they compare only between sites with like neighbours, and to about 0.03 electron. In our tests an imbalance of under 0.2 electron followed the gradient poorly.", "At Hf1, Hf2, In1, In2 and In3, a coarser mesh of k-points may change the gradient by up to a quarter, or by 0.04 × 10²¹ V/m² where it is small.", "Where the asymmetry is near 1, Vzz's sign and axis say little."]}, "run_times": {"this_property": ["r²SCAN single point with electric field gradients, 2 runs (11 atoms): 30 s (400 k-points) and 55 s (840 k-points) on 16 vCPUs (Intel Xeon).", "r²SCAN single point (11 atoms, 400 k-points): 29 s on 16 vCPUs (Intel Xeon).", "Together these used 30 vCPU-minutes."]}}